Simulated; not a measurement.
{"formula": "Fe3(PO4)2(OH)2", "space_group": "P2_1/c", "property": "band gap and magnetic moments under pressure", "method": {"name": "r²SCAN+U (U = 2.5 eV on Fe), from cells of slightly less and more volume with the shape and atoms relaxed, at 0 K", "program": "dft", "known_error": "In our tests of r²SCAN on nine mostly stiff crystals without moments, the gap's dE/d ln V was on average 1.0 eV from the measured one and its dE/dP 7 meV per GPa, though a soft crystal's error per GPa can be many times that, and those tests say nothing of a magnet's slopes."}, "notes": ["The remaining notes are on the crystal's structure and ground state.", "In our tests on oxides, the gap in r²SCAN with a U missed measured ones by 0.5 eV on average, and was about as often too wide as too narrow.", "r²SCAN+U can choose the wrong magnetic order, or give one to a crystal that really has none."], "caution": "Some of these results are doubtful; see the notes after them.", "structure": {"cell": {"a": 7.226, "b": 7.6, "c": 7.52, "beta": 119.88}, "sites": [["Fe", "2a", 0, 0, 0], ["Fe", "4e", 0.2675, 0.2312, 0.4907], ["H", "4e", 0.3943, 0.0633, 0.2966], ["P", "4e", 0.2467, 0.6091, 0.2417], ["O", "4e", 0.0518, 0.7258, 0.1053], ["O", "4e", 0.1804, 0.0185, 0.8606], ["O", "4e", 0.2641, 0.1348, 0.2377], ["O", "4e", 0.3179, 0.5008, 0.1145], ["O", "4e", 0.4301, 0.7264, 0.3885]], "relaxed_in": "r²SCAN+U (U = 2.5 eV on Fe)", "starting_structure": "a measured one from the Crystallography Open Database"}, "values": {"gap_slope_with_pressure_meV_per_GPa": null, "gap_slope_with_log_volume_eV": null, "least_direct_gap_slope_with_log_volume_eV": null, "log_moment_slope_with_log_volume": 0.03, "hydrostatic_bulk_modulus_GPa": 102}, "ground_state": {"method": "r²SCAN+U", "program": "dft", "energy_above_hull_meV_per_atom": 0, "band_gap_eV": 1.3, "magnetic_order": "antiferromagnetic"}, "notes_on_the_results": {"notes": ["With 2% less and more volume (steps of 0.02 in ln V), and the shape and atoms relaxed, in the same magnetic order, the pressure changes by +2.08 and −1.99 GPa, which is a bulk modulus of 102 GPa. Each 1% of volume changes a by 0.36%, b by 0.21% and c by 0.46%, and the angles too.", "The r²SCAN+U gap changes by −1 meV when squeezed and by −8 meV when stretched. Those make no single slope. The squeezed side alone gives a dE/d ln V of 0.05 eV and the stretched side −0.41, and neither counts as a result.", "The least direct gap changes by −3 meV when squeezed and by −7 meV when stretched. Those make no single slope. The squeezed side alone gives a dE/d ln V of 0.13 eV and the stretched side −0.35, and neither counts as a result.", "The integral of the spin density's size, which is 0.80 μB per atom, changes by −0.06% when squeezed and by +0.06% when stretched, so d ln m/d ln V is 0.03."]}, "run_times": {"this_property": ["r²SCAN+U relaxation in a fixed cell, 7 runs (34 atoms, 5×5×5 k-mesh, spin-polarised): from 78 s (2 steps) to 6.4 min (4 steps) on 16 vCPUs, summing to 24 min.", "r²SCAN+U single point with band energies, 3 runs (34 atoms, 5×5×5 k-mesh, spin-polarised): from 57 s (bands at 73 k-points) to 72 s (bands at 72 k-points) on 16 vCPUs (AMD EPYC), summing to 3.1 min.", "Together these used 7.2 vCPU-hours."]}}